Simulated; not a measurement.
{"formula": "NiSbS", "space_group": "Pmn2_1", "property": "Mössbauer parameters", "of": {"nucleus": "121Sb"}, "method": {"name": "r²SCAN", "program": "dft", "known_error": "In our tests its isomer shifts missed 16 measured ones by 0.5 mm/s on average, and its quadrupole couplings missed 83 measured ones of various elements, three of them Sb's, by 10% in the median."}, "notes": ["The parameters are for atoms at rest. Velocities are for the γ ray of 37.13 keV. The coupling is eQVzz, for the ground level's tabulated quadrupole moment Q of −543 mb (Stone, IAEA, INDC(NDS)-0833, 2021).", "The hyperfine field rests on the calculated magnetic order, leaves out its orbital and dipolar parts, and isn't given as a value. At Sb in Pd₂MnSb it was 15% too large (Phys. Rev. C 13, OSTI 7362589).", "The isomer shift is against InSb, from the density at the nucleus by a straight line that is fitted to the measured shifts of 16 sites. In our tests that line put InSb itself at +0.47 mm/s, and not at zero. How well it ranks similar crystals hasn't been tested.", "Spin–orbit coupling is left out, which can move the gradients at and beside Sb. In our tests it moved some heavy elements' by next to nothing, and Bi's in Bi₂Se₃ by over half.", "The gradients are those of the magnetic state, whose order, uneven filling of the orbitals or slight distortion can give a site a gradient or an asymmetry that the structure's symmetry forbids."], "caution": "The crystal's structure or ground state is in some doubt; see the notes after the results.", "structure": {"cell": {"a": 3.7, "b": 4.934, "c": 5.945}, "sites": [["Ni", "2a", 0, 0.2185, 0], ["Sb", "2a", 0, 0.4591, 0.3774], ["S", "2a", 0, 0.0453, 0.6334]], "relaxed_in": "r²SCAN", "starting_structure": "a calculated one from the Alexandria database"}, "values": {"sites": {"Sb": {"isomer_shift_mm_per_s": -2.26, "quadrupole_coupling_mm_per_s": -12.7, "Vzz_1e21_V_per_m2": 29.0, "asymmetry": 0.19, "Vzz_axis": "towards a neighbouring S", "contact_hyperfine_field_T": null}}}, "ground_state": {"method": "r²SCAN", "program": "dft", "energy_above_hull_meV_per_atom": 7, "magnetic_order": "ferromagnetic"}, "notes_on_the_results": {"notes": ["At Sb the calculation gives a contact hyperfine field of +66.1 T, counted as positive along the crystal's net spin moment.", "By Löwdin's projections, Sb's valence shell holds 1.79 s and 3.07 p electrons, of which the p orbital along the axis of Vzz holds 0.81 electrons, and the two across it 1.13 each on average. These counts move charge from anions to cations, so they compare only between sites with like neighbours, and to about 0.03 electron. In our tests such counts followed large changes of a gradient, but not always those of about 10%. In a few test crystals an s electron was worth about −19 mm/s of shift, and a p electron +1.", "The remaining notes are on the crystal's structure and ground state.", "The crystal lies 7 meV per atom above another structure of this formula, a measured one (COD 9012259) in space group P2_13.", "DFT often gives a metal weak moments that the real one lacks, so this one's may not be real."]}, "run_times": {"this_property": ["r²SCAN single point with electric field gradients, 2 runs (6 atoms, spin-polarised): 53 s (1,728 k-points) and 1.7 min (3,520 k-points) on 16 vCPUs (AMD EPYC).", "r²SCAN single point (6 atoms, 864 k-points, spin-polarised): 2.7 min on 4 vCPUs (AMD EPYC).", "Together these used 52 vCPU-minutes."]}}